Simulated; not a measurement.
{"film": "amorphous Ta₂O₅", "guest": "Mg", "charge": "+2", "method": "Plane-wave PAW DFT in our DFT code, at Γ, in fixed periodic cells with one added atom of the guest. Many starts were proposed by a learned potential, and r²SCAN found every structure here, with a cutoff of 330 eV, coarse grids and a held total spin. Energies are single points at those structures, with a free spin and the program's search for lower electronic states, in r²SCAN, r²SCAN+rVV10 and PBEsol at 570 eV, and in HSE06 and DD-PBE0 at 510 eV. (The cutoffs are smooth, and the program's warnings quote their upper ends, 10% higher.) Another method may prefer another site, spin or path than r²SCAN's. DD-PBE0 is PBE0 with 1/ε∞ of exact exchange, here 0.23. A full shell with a wide gap was tested for a magnetic state only in r²SCAN. There is no spin–orbit coupling, and no thermal or zero-point term. A cell's highest filled and lowest empty Kohn–Sham levels are given where they lie at the guest, shifted for its images, which can put them outside the gap.", "cells": "The film is modelled by 6 periodic cells, with no surface, which were chosen from 8 for a low energy and a wide gap. First the learned potential PET-MAD-S 1.6 quenched them from the melt at a median rate of about 70 K/ps, with springs to keep hot anions from pairing. r²SCAN, in an earlier build of our DFT code, then aged each by keeping whichever of over 100 local disturbances lowered it, and r²SCAN+rVV10 relaxed it to zero stress. This record uses 3 of them.", "check_against_measurements": "This film and charge haven't been checked. In the method's main check, which it missed, singly charged ions' barriers in SiO₂ and As₂Se₃ were about a quarter too low. Six looser comparisons were from 56% too low to 31% too high, and four disputed or doubtful measurements were missed by factors of 2 to 9.", "known_errors": "Cells' barriers scatter by a median 21% of their mean. A missed chain leaves a barrier too high, and a missed site too low. Searched twice as hard from another seed, 11 barriers under 2.8 eV moved by a mean of 7% (37% at worst). Higher ones are usually too high: 11 moved by a mean of 12% (39% at worst), mostly downwards. The RPA, at r²SCAN's structures, differed from 113 full shells' barriers by a mean of 4%, and VASP's r²SCAN from 14 barriers by 1%. In cells four times as large, 9 barriers at charge +1 moved by a mean of 1.4%, and 3 other saddles weren't found again. Real films have rarer and deeper traps, and other defects, than a few small cells do.", "film_alone": {"atoms_in_a_cell": {"O": 75, "Ta": 30}, "density_g_per_cm3": 7.82, "r²SCAN_permittivity_at_Γ_as_a_median_of_three_cells": {"static": 22.33, "optical": 4.35}, "gap_at_Γ_eV": {"r²SCAN": 3.74, "r²SCAN+rVV10": 3.73, "PBEsol": 3.27, "HSE06": 4.81, "DD-PBE0": 5.39}}, "definitions": "A cell's barrier is the highest top on the lowest chain of hops found that takes the guest from its lowest site to a site at least 10 Å away, and counts from the lowest site. The search, in r²SCAN, pulled the guest from the low sites in many directions, ran elastic bands between some of them, converged the saddles that mattered, and relaxed to both sides of each. The other methods were run only at the first site and r²SCAN's one or two highest tops, so they can miss their own highest. It's that atom's own barrier, with no field and no other defect. The charge is the whole cell's, and the barrier has no correction for its images. The film's strain energy is that of its atoms as they stand, with the guest taken away, over the untouched film. Its lasting change compares the last site with the first, each emptied and relaxed. Two of the film's atoms count as bonded up to 0.33 Å over their covalent radii's sum, unless both are Si, Ge, B or P and they share two or more N, O or C neighbours. A bond is listed as broken or made only if their distance also changes by over 0.5 Å, and a metal's contacts with metals, Si or Ge aren't listed.", "this_charge's_mean_energy_over_the_stablest_at_mid-gap_eV": {"r²SCAN": 0.0, "HSE06": 0.0}, "mean_barrier_eV": {"r²SCAN": 1.73, "r²SCAN+rVV10": 1.73, "PBEsol": 1.63, "HSE06": 1.75, "DD-PBE0": 1.74}, "methods_spread_percent_of_r²SCAN's": 7, "methods_agree_on_the_cells'_order": true, "rates": {"about": "log₁₀ of the rate a second of such a move, from each method's mean barrier, with an assumed prefactor of 10¹³ a second, no field, and the film and the charge unchanged. An error of 0.2 eV is 1.5 powers of ten at 400 °C.", "100 °C": {"r²SCAN": -10.4, "r²SCAN+rVV10": -10.4, "PBEsol": -9.0, "HSE06": -10.6, "DD-PBE0": -10.5, "r²SCAN's_slowest_and_fastest_cells": [-13.3, -7.5]}, "400 °C": {"r²SCAN": 0.0, "r²SCAN+rVV10": 0.0, "PBEsol": 0.8, "HSE06": -0.1, "DD-PBE0": 0.0, "r²SCAN's_slowest_and_fastest_cells": [-1.6, 1.7]}}, "by_cell": {"cell 1": {"search": "208 pulls and 7 bands met 53 sites and 15 converged saddles, in 4,481 force calls, of which the last 3,763 gained little or nothing.", "barrier_eV": {"r²SCAN": 1.52, "r²SCAN+rVV10": 1.52, "PBEsol": 1.4, "HSE06": 1.51, "DD-PBE0": 1.51}, "r²SCAN": {"lowest_site": {"film's_bonds_changed": "none", "neighbours_Å": "O 1.96, O 1.97, O 1.97, O 2.02, O 2.53", "guest's_Bader_charge_e": 1.77, "cell's_moment_μB": 0, "film's_strain_energy_eV": 1.74, "atoms_within_3.6_Å_of_the_guest_xyz": "O -0.39 -1.87 -0.43; O 1.85 0.59 0.33; O -1.50 1.01 0.80; O -0.49 1.20 -1.55; O 0.38 -0.04 2.50; Ta -1.40 0.46 2.63; Ta -1.68 2.55 -0.53; O 0.20 3.16 -0.04; O 1.96 0.33 -2.49; O -0.61 -0.91 -3.13; Ta -1.31 -2.22 -2.11; Ta 3.08 0.65 -1.12; Ta 2.39 0.36 2.33; O -2.44 -1.08 2.07; Ta 0.16 1.00 -3.33; O 2.63 -1.57 1.79"}, "highest_top": {"distance_from_the_lowest_site_Å": 6.9, "film's_bonds_changed_since_then": "none", "neighbours_Å": "O 1.96, O 2.01, O 2.03, O 2.03, O 2.48", "guest's_Bader_charge_e": 1.76, "cell's_moment_μB": 0, "film's_strain_energy_eV": 2.21, "atoms_within_3.6_Å_of_the_guest_xyz": "O 0.33 -1.57 1.11; O -0.77 0.58 -1.76; O -1.91 -0.65 0.21; O 1.17 1.64 -0.27; O 1.62 -0.54 -1.80; Ta 0.95 1.42 -2.13; O 2.28 0.24 1.68; O -0.38 0.46 2.85; Ta 1.05 -0.79 2.66; Ta -2.71 0.06 -1.38; Ta -1.45 -2.66 0.56; O -1.38 -2.78 -1.36; Ta 2.84 1.92 0.99"}, "hops": [{"top_eV": 1.2, "neighbours_at_the_top_Å": "O 1.89, O 1.91, O 1.99, O 2.14, O 2.50, O 2.56", "next_site_eV": 0.67, "neighbours_there_Å": "O 1.94, O 1.97, O 1.97, O 2.04", "guest_moves_Å": 3.9, "film's_largest_move_Å": 0.4, "lesser_sites_passed": 1}, {"top_eV": 1.19, "neighbours_at_the_top_Å": "O 1.95, O 1.97, O 2.06, O 2.07, O 2.40", "next_site_eV": 0.66, "neighbours_there_Å": "O 1.98, O 2.00, O 2.00, O 2.01, O 2.06", "guest_moves_Å": 2.2, "film's_largest_move_Å": 0.3}, {"top_eV": 1.52, "neighbours_at_the_top_Å": "O 1.96, O 2.01, O 2.03, O 2.03, O 2.48", "next_site_eV": 0.44, "neighbours_there_Å": "O 2.10, O 2.11, O 2.15, O 2.16, O 2.26", "guest_moves_Å": 4.8, "film's_largest_move_Å": 0.4, "lesser_sites_passed": 2}, {"top_eV": 1.03, "neighbours_at_the_top_Å": "O 1.90, O 1.95, O 2.02, O 2.42, O 2.59", "next_site_eV": 0.68, "neighbours_there_Å": "O 1.94, O 1.94, O 1.95, O 2.03", "guest_moves_Å": 2.2, "film's_largest_move_Å": 0.4}, {"top_eV": 1.04, "neighbours_at_the_top_Å": "O 1.87, O 2.03, O 2.18, O 2.26, O 2.40, O 2.52", "next_site_eV": 0.0, "neighbours_there_Å": "O 1.96, O 1.97, O 1.97, O 2.02, O 2.53", "guest_moves_Å": 2.4, "film's_largest_move_Å": 0.4}], "film's_bonds_changed_at_the_end": "none", "lasting_change_in_the_film_eV": 0.0}}, "cell 2": {"search": "204 pulls and 15 bands met 45 sites and 13 converged saddles, in 4,908 force calls, of which the last 3,931 gained little or nothing.", "barrier_eV": {"r²SCAN": 1.73, "r²SCAN+rVV10": 1.72, "PBEsol": 1.61, "HSE06": 1.72, "DD-PBE0": 1.72}, "r²SCAN": {"lowest_site": {"film's_bonds_changed": {"broken": {"Ta–O": 1}, "made": {"Ta–O": 2}}, "neighbours_Å": "O 2.04, O 2.04, O 2.06, O 2.11, O 2.18", "guest's_Bader_charge_e": 1.78, "cell's_moment_μB": 0, "film's_strain_energy_eV": 2.23, "atoms_within_3.6_Å_of_the_guest_xyz": "O 1.31 -0.22 1.55; O -1.47 0.49 -1.34; O -0.89 1.19 1.44; O -1.55 -1.26 0.67; O 0.62 1.82 -1.02; O 0.59 -2.78 0.09; Ta 0.53 1.43 2.71; Ta -2.38 -0.07 2.04; O 3.09 0.61 -0.34; O 1.75 2.30 1.31; Ta -1.16 2.55 -1.61; O -0.75 -0.57 3.29; Ta 2.44 2.37 -0.61; Ta -1.45 -3.16 0.23"}, "highest_top": {"distance_from_the_lowest_site_Å": 10.6, "film's_bonds_changed_since_then": {"broken": {"Ta–O": 2}, "made": {"Ta–O": 1}}, "neighbours_Å": "O 1.87, O 1.89, O 1.91, O 2.64", "guest's_Bader_charge_e": 1.76, "cell's_moment_μB": 0, "film's_strain_energy_eV": 2.03, "atoms_within_3.6_Å_of_the_guest_xyz": "O 1.77 -0.07 0.60; O -0.98 1.39 -0.84; O 0.06 -1.86 0.41; O -2.18 -0.08 1.47; O 0.09 -0.39 2.73; Ta -2.68 0.95 -0.08; O -2.53 -0.97 -0.98; O 1.51 1.79 -1.72; Ta 1.31 -1.76 1.97; Ta 2.82 1.20 -0.33; O -0.53 -1.95 -2.39; Ta -1.03 -2.85 -0.84; O 2.18 2.58 0.95; O -0.80 2.23 2.68"}, "hops": [{"top_eV": 1.3, "neighbours_at_the_top_Å": "O 1.88, O 1.92, O 2.11, O 2.34, O 2.67", "next_site_eV": 0.83, "neighbours_there_Å": "O 1.89, O 1.98, O 2.00, O 2.05, O 2.15", "guest_moves_Å": 3.6, "film's_largest_move_Å": 1.2, "lesser_sites_passed": 2}, {"top_eV": 1.18, "neighbours_at_the_top_Å": "O 1.90, O 1.91, O 2.14, O 2.28", "next_site_eV": 0.13, "neighbours_there_Å": "O 2.10, O 2.10, O 2.12, O 2.15, O 2.23", "guest_moves_Å": 2.4, "film's_largest_move_Å": 1.0, "lesser_sites_passed": 1}, {"top_eV": 0.8, "neighbours_at_the_top_Å": "O 2.01, O 2.13, O 2.26, O 2.42, O 2.50", "next_site_eV": 0.37, "neighbours_there_Å": "O 2.02, O 2.03, O 2.07, O 2.08, O 2.32", "guest_moves_Å": 2.5, "film's_largest_move_Å": 0.4}, {"top_eV": 1.73, "neighbours_at_the_top_Å": "O 1.87, O 1.89, O 1.91, O 2.64", "next_site_eV": 0.61, "neighbours_there_Å": "O 2.03, O 2.06, O 2.14, O 2.25, O 2.26, O 2.49, O 2.51", "guest_moves_Å": 4.2, "film's_largest_move_Å": 0.5, "lesser_sites_passed": 1}], "film's_bonds_changed_at_the_end": {"broken": {"Ta–O": 1}, "made": {"Ta–O": 1}}, "lasting_change_in_the_film_eV": 0.0}}, "cell 3": {"search": "166 pulls and 15 bands met 68 sites and 20 converged saddles, in 5,749 force calls, of which the last 3,940 gained little or nothing.", "barrier_eV": {"r²SCAN": 1.95, "r²SCAN+rVV10": 1.94, "PBEsol": 1.87, "HSE06": 2.03, "DD-PBE0": 2.01}, "r²SCAN": {"lowest_site": {"film's_bonds_changed": "none", "neighbours_Å": "O 1.96, O 1.96, O 2.04, O 2.13, O 2.31, O 2.37", "guest's_Bader_charge_e": 1.78, "cell's_moment_μB": 0, "film's_strain_energy_eV": 1.81, "atoms_within_3.6_Å_of_the_guest_xyz": "O -0.17 0.97 1.70; O -0.53 -1.62 -0.97; O -1.00 0.97 -1.49; O 2.04 -0.56 0.27; O 1.39 1.70 -0.69; O -1.90 -0.98 1.02; O 1.31 -0.42 -2.50; Ta -1.46 -0.15 2.69; Ta 0.57 1.59 -2.57; O 0.09 -1.56 2.68; Ta 2.85 1.40 0.40; Ta 0.46 -2.23 -2.43; Ta -2.48 -2.25 -0.28; O 2.49 1.16 2.23"}, "highest_top": {"distance_from_the_lowest_site_Å": 10.4, "film's_bonds_changed_since_then": "none", "neighbours_Å": "O 2.04, O 2.04, O 2.16, O 2.40", "guest's_Bader_charge_e": 1.79, "cell's_moment_μB": 0, "film's_strain_energy_eV": 2.45, "atoms_within_3.6_Å_of_the_guest_xyz": "O 0.17 0.35 2.00; O 1.12 1.03 -1.37; O -0.55 -1.62 -1.31; O -1.46 1.30 -1.38; O 2.21 -1.82 -0.68; O -1.72 2.14 1.08; Ta -0.21 0.95 -2.83; O -0.78 -3.04 0.84; O -3.05 -1.25 0.03; Ta -0.66 2.04 2.52; O 2.72 -0.50 2.06; Ta 1.01 -2.55 -2.10; Ta -2.12 -2.75 -0.56; O 0.70 -0.65 -3.44"}, "hops": [{"top_eV": 1.09, "neighbours_at_the_top_Å": "O 1.92, O 1.93, O 1.99, O 2.17, O 2.34", "next_site_eV": 0.71, "neighbours_there_Å": "O 1.99, O 1.99, O 2.10, O 2.12, O 2.18", "guest_moves_Å": 2.7, "film's_largest_move_Å": 0.6}, {"top_eV": 1.84, "neighbours_at_the_top_Å": "O 1.90, O 1.92, O 1.97, O 2.18, O 2.64", "next_site_eV": 1.39, "neighbours_there_Å": "O 1.92, O 2.01, O 2.03, O 2.07, O 2.59", "guest_moves_Å": 2.8, "film's_largest_move_Å": 0.5}, {"top_eV": 1.6, "neighbours_at_the_top_Å": "O 2.11, O 2.13, O 2.19, O 2.19, O 2.38", "next_site_eV": 1.06, "neighbours_there_Å": "O 1.97, O 1.98, O 2.08, O 2.21, O 2.25", "guest_moves_Å": 3.3, "film's_largest_move_Å": 0.7, "lesser_sites_passed": 3}, {"top_eV": 1.72, "neighbours_at_the_top_Å": "O 1.88, O 1.95, O 2.00, O 2.15, O 2.43", "next_site_eV": 1.16, "neighbours_there_Å": "O 1.99, O 1.99, O 2.01, O 2.02, O 2.18", "guest_moves_Å": 2.2, "film's_largest_move_Å": 1.1, "lesser_sites_passed": 3}, {"top_eV": 1.93, "neighbours_at_the_top_Å": "O 1.90, O 1.93, O 1.93, O 2.05", "next_site_eV": 1.41, "neighbours_there_Å": "O 2.06, O 2.08, O 2.12, O 2.15, O 2.16, O 2.26", "guest_moves_Å": 3.0, "film's_largest_move_Å": 0.9, "lesser_sites_passed": 1}, {"top_eV": 1.95, "neighbours_at_the_top_Å": "O 2.04, O 2.04, O 2.16, O 2.40", "next_site_eV": 1.45, "neighbours_there_Å": "O 2.01, O 2.06, O 2.10, O 2.22", "guest_moves_Å": 3.4, "film's_largest_move_Å": 0.8, "lesser_sites_passed": 2}], "film's_bonds_changed_at_the_end": {"broken": {"Ta–O": 1}}, "lasting_change_in_the_film_eV": 0.0}}}, "run_times": ["further relaxations at one charge, in r²SCAN at the searches' cutoff, in our DFT code, 3 runs (106 atoms): 1,281 to 3,562 s each on 8 vCPUs (AMD EPYC, Intel Xeon).", "a stretch of the search for hops, in r²SCAN at the searches' cutoff, in our DFT code, 4 runs (106 atoms): 424 to 7,249 s each on 16 vCPUs (AMD EPYC, Intel Xeon, Intel Xeon 6975P-C).", "single points in r²SCAN, with the search for lower states, in our DFT code, 9 runs (105 to 106 atoms): 200 to 1,909 s each on 8 vCPUs (AMD EPYC, Intel Xeon).", "single points in r²SCAN, then r²SCAN+rVV10, then PBEsol, with the search for lower states, in our DFT code, 7 runs (106 atoms): 119 to 280 s each on 8 vCPUs (AMD EPYC, Intel Xeon).", "single points in HSE06, then DD-PBE0, with the search for lower states, in our DFT code, 2 runs (106 atoms): 423 to 544 s each on 16 vCPUs (AMD EPYC, Intel Xeon).", "single points in HSE06, then DD-PBE0, with the search for lower states, in our DFT code, 5 runs (106 atoms): 17 to 22 s each on one H100.", "relaxations of the film with the guest taken out, in r²SCAN at the searches' cutoff, in our DFT code, 3 runs (105 atoms): 781 to 994 s each on 4 vCPUs (Intel Xeon).", "bands that could complete a lower chain, in r²SCAN at the searches' cutoff, in our DFT code, 2 runs (106 atoms): 33 to 42 s each on one H100."]}